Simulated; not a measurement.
{"formula": "NaTa3O8", "space_group": "Ibam", "property": "lattice thermal conductivity", "of": {"temperature_K": 600}, "method": {"name": "the phonons' Boltzmann equation with three-phonon, four-phonon and isotope scattering, and wave-like tunnelling between branches, on forces from r²SCAN", "program": "The DFT code, phono3py 4.13 and FourPhonon 1.3, with our own scripts for the force constants", "known_error": "In our tests near 300 K, some in PBEsol, crystals that were too anharmonic for this method or had imaginary modes came out at 0.3 to 4 times the measured value."}, "notes": ["An element's sites are numbered in the order in which the structure lists them.", "Wavevectors q are in the reciprocal axes of the conventional cell. After ≡ comes the shortest equivalent one.", "The values leave out spin–orbit coupling.", "The remaining notes are on the crystal's structure and ground state.", "A real form can lie above another if it is made at high pressure or temperature. DFT can also misrank two forms, as r²SCAN puts rutile above anatase, and hcp Co above bcc.", "In a wide-gap oxide of Ti, V, Nb, Ta, Mo or W, the gap in r²SCAN is typically 0 to 15% below the measured edge of absorption, by our tests."], "caution": "Some of these results are doubtful; see the notes after them.", "values": {"conductivity_W_per_m_K": null}, "structure": {"cell": {"a": 7.244, "b": 10.411, "c": 7.024}, "sites": [["Na", "4a", 0, 0, 0.25], ["Ta", "4b", 0.5, 0, 0.25], ["Ta", "8j", 0.2395, 0.2628, 0], ["O", "8j", 0.0112, 0.8272, 0], ["O", "8j", 0.115, 0.4298, 0], ["O", "16k", 0.1947, 0.358, 0.2968]], "relaxed_in": "r²SCAN", "starting_structure": "a measured one from the Crystallography Open Database"}, "ground_state": {"method": "r²SCAN", "program": "dft", "energy_above_hull_meV_per_atom": 8, "magnetic_order": "none"}, "notes_on_the_results": {"notes": ["The conductivity isn't settled, since at 600 K the calculated widths of its phonons are on average 8.3% of their frequencies, and we trust this perturbation theory only up to 8%. The fitted force constants give no imaginary phonon.", "The solution itself came to 2.14 W/(m K), as a mean over directions. That and the figures below may be far off, and count as no values. In our tests, crystals that were too anharmonic mostly came out at 0.4 to 0.9 times their measured conductivities, but CuI at 4 times. The force constants were fitted to the forces in 58 randomly displaced supercells, with Born charges found by perturbation theory with r²SCAN.", "By direction, the solution came to 2.51 W/(m K) along a, 2.01 along b and 1.91 along c.", "The heat capacity is 3.44 MJ/(m³ K). In displacements as large as classical thermal motion's, the cubic forces are 17% of the harmonic ones. The strongest bonds set that figure, which says little of a loosely held atom. Over all the modes, most of which carry little heat, the phonons' widths are on average 8.3% of their frequencies. Four-phonon collisions make 21% of the scattering of those that carry the heat.", "Half of the heat is carried by phonons below 97 cm⁻¹, and nine tenths below 709, in a spectrum that reaches 899. Half is carried by free paths of over 1.4 nm, in modes that hold 3.0% of the heat capacity. Half is carried by phonons that are faster than 2.8 km/s, and half by those that live longer than 0.71 ps. These medians follow whichever modes still carry the heat, so more scattering can raise them.", "By frequency, in steps of 100 cm⁻¹ from zero, the shares of the heat are 52, 12, 7, 6, 3, 3, 6 and 9%, with 2% above 800. By branch, counted from the lowest at each wavevector, the first 6 carry 9, 17, 18, 6, 2 and 1%, and the other 66 together 47%.", "These are the 8 modes with the largest shares of the heat on this mesh of 250 wavevectors, each with its number of equivalent wavevectors, its frequency, speed and lifetime, and their joint share: branch 3 at q = (1/5, 0, 0), ×2, 59 cm⁻¹, 5.9 km/s, 5.1 ps, 4.1%; branch 3 at q = (0, 1/5, 0), ×2, 42 cm⁻¹, 6.4 km/s, 6.7 ps, 3.7%; branch 3 at q = (1/5, 1/5, 0), ×4, 72 cm⁻¹, 5.4 km/s, 3.4 ps, 3.6%; branch 2 at q = (1/5, 0, 0), ×2, 38 cm⁻¹, 4.0 km/s, 6.2 ps, 2.2%; branch 2 at q = (1/5, 2/5, 0), ×4, 56 cm⁻¹, 3.5 km/s, 5.2 ps, 1.8%; branch 2 at q = (1/5, 1/5, 0), ×4, 38 cm⁻¹, 2.6 km/s, 7.1 ps, 1.7%; branch 2 at q = (0, 1/5, 0), ×2, 25 cm⁻¹, 3.4 km/s, 11 ps, 1.7%; branch 1 at q = (1/5, 0, 0), ×2, 28 cm⁻¹, 2.9 km/s, 7.3 ps, 1.4%. The modes nearest Γ also stand for the longer waves that the mesh misses, so their shares, and those of the lowest frequencies, depend on the mesh. The four-phonon rates are sampled at random, so the lifetime and share of a mode that is scattered mostly that way can be far off.", "It would be 18% higher without four-phonon scattering, the same with one isotope of each element, and the same by relaxation times, which treat every collision as resisting the flow. Tunnelling between modes gives 47% of it, or 1.0 W/(m K), which is left out of the shares of the heat above. Our own correction for the longest sound waves, which phono3py's mesh samples poorly, gives 5% of the conductivity. In grains of 100 nm, whose walls scatter every phonon, it is 2.06 W/(m K), or 96% as much. That includes 1.0 W/(m K) of tunnelling, which was calculated again with the walls' scattering added to the modes' widths. Of the heat in those grains, tunnelling aside, half is carried below 114 cm⁻¹ and nine tenths below 714, and the lowest three branches carry 41%. With tunnelling, the conductivity within such a grain is 2.38 W/(m K) along a, 1.92 along b and 1.88 along c. Tunnelling isn't calculated again for the mean values without four-phonon scattering and with one isotope of each element, but is held at 1.0 W/(m K).", "By the fitted force constants, the lowest optical mode at Γ is 74 cm⁻¹, with 88% of its kinetic energy on Ta (63% on Ta2 and 25% on Ta1); and the lowest mode of the waves that double the cell, at the zone-boundary point q = (0, 0, 1) ≡ (0, 1, 0), is 52 cm⁻¹, with 84% of its kinetic energy on Ta (84% on Ta2) and 16% on O (10% on O3). A mode can be low because its atoms are heavy, so these shares needn't show which atom is held most loosely.", "At 600 K its phonons are strongly damped. Heat then also shifts their frequencies, which is left out, and can change the value by a third or more.", "A separate calculation of its harmonic spectrum, by frozen waves, found no imaginary mode at its own wavevectors.", "The remaining notes are on the crystal's structure and ground state.", "The crystal lies 8 meV per atom above another structure of this formula, one built by analogy with a form of LiTa₃O₈, in space group C2/c."]}, "run_times": {"this_property": ["Drawing of randomly displaced supercells: 2 s on 4 vCPUs (AMD EPYC).", "r²SCAN single point, 42 runs: from 9 s (120 atoms, 2 k-points) to 33 s (120 atoms, 9 k-points) on 16 vCPUs, summing to 10 min.", "r²SCAN single point, 20 runs: from 17 s (72 atoms, 4 k-points) to 27 s (96 atoms, 2 k-points) on 4 vCPUs (AMD EPYC), summing to 7.8 min.", "r²SCAN DFPT permittivity and Born charges with their ground state (24 atoms, 48 k-points, further k-points of its own for the field's response): 20 s on 4 vCPUs (AMD EPYC 9R45).", "phono3py and FourPhonon, phonon Boltzmann transport with three-phonon scattering and randomly sampled four-phonon processes, after a fit of force constants to given forces (24 atoms, 250 three-phonon q-points): 5.9 min on 16 vCPUs (AMD EPYC).", "Together these used 4.9 vCPU-hours."]}}